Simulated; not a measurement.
{"formula": "K2TeO3", "space_group": "P-3", "property": "point defect", "of": {"defect": "V on Te's site"}, "method": {"name": "r²SCAN supercell at one k-point, searched from several starting structures in PBEsol, relaxed in VASP, given its energies by single points in our DFT code, corrected for its size, and set against HSE06's band edges", "program": "VASP 6.6.1 for the supercells' structures, with our DFT code for their energies, our DFT code for the band edges and the permittivity, and pydefect 0.10.1 for the correction", "known_error": "Twenty-nine levels of Ti to Cu, nearly all in tetrahedral semiconductors, were 0.2 eV from measured ones on average, but both in gaps of over 3.5 eV were 0.8 too high; formation energies were 0.5 eV off for Schottky and Frenkel pairs, nearly all in halides, and a like calculation of neutral oxygen vacancies was 0.8 eV off. All those tests but the oxygen vacancies' had VASP's energies for the supercells, and not our DFT code's. The cells weren't relaxed again in our DFT code, which would usually change the energies only slightly. A capture's relaxation and emission peak are more sensitive to that."}, "notes": ["Charges from +1 to −1 were calculated, in a supercell of 72 atoms whose images lie 10.9 Å apart. There, at one mean-value k-point, away from Γ, VASP relaxed 14 defect structures with PBEsol, and then, with r²SCAN, the best at each charge that the defect held. A relaxation stops, often at its first step in the second functional, once it is predicted to gain under 4 meV more in the first or 8 meV in the second, and that gain is counted. One that runs out of steps may have up to 50 meV left. The size correction (after Kumagai and Oba) uses a static permittivity of 5.6 to 7.1 by axis.", "The remaining notes are on the crystal's structure and ground state.", "The gap in r²SCAN is typically 20 to 30% too narrow, by our tests."], "caution": "Some of these results are doubtful; see the notes after them.", "structure": {"cell": {"a": 6.293, "c": 7.045}, "sites": [["K", "1a", 0, 0, 0], ["K", "1b", 0, 0, 0.5], ["K", "2d", "1/3", "2/3", 0.1211], ["Te", "2d", "1/3", "2/3", 0.6419], ["O", "6g", 0.1058, 0.3792, 0.7635]], "relaxed_in": "r²SCAN", "starting_structure": "a measured one from the Crystallography Open Database"}, "values": {"host_band_gap_eV": 4.76, "stable_charges": [1, -1], "transition_levels": [{"charges": "+1/-1", "above_valence_band_eV": 2.9, "below_conduction_band_eV": 1.86}], "formation_energy_with_fermi_level_at_valence_band_top_eV": {"+1": -1.47, "0": 1.64, "-1": 4.33}, "formation_energy_with_fermi_level_in_mid_gap_eV": 0.91, "growth_for_these_energies": {"favours_the_defect": "most", "chemical_potentials_from_elements_at_0_K_eV": {"V": -5.49, "Te": -0.24}, "in_equilibrium_with": ["solid K₂Te₃ from the Materials Project", "solid K₄V₂O₇ from the Materials Project", "solid K₃VO₄ from the Materials Project"]}, "capture_of_a_carrier": {"charge_before": -1, "captures": "hole", "zero_phonon_line_eV": 2.69, "relaxation_energy_eV": 0.97, "mean_phonon_energy_meV": 45, "huang_rhys_factor": null, "classical_barrier_to_nonradiative_capture_eV": 0.76, "emission_peak_if_radiative_eV": 1.72, "emission_width_at_300_K_eV": 0.59}}, "ground_state": {"method": "r²SCAN", "program": "our DFT code", "energy_above_hull_meV_per_atom": 0, "magnetic_order": "none"}, "notes_on_the_results": {"notes": ["Aligned by the mean electrostatic potential, HSE06's valence-band top lies 0.59 eV below r²SCAN's, and its conduction-band bottom 0.28 eV above r²SCAN's, whose gap is 3.89 eV with the supercell's settings. These values leave out spin–orbit coupling, which hardly changes the ground state's gap. Unless it is said below, a deep level stays put while those edges move, so its depth changes by that edge's shift.", "The formation energies and levels are from single points in our DFT code with r²SCAN, at the same k-point, on the structures that VASP relaxed: the perfect cell's and the defect's at charges of +1, 0 and −1. The elements' energies are our DFT code's too, as the chemical potentials are. The structures, the spins, the orbitals that decide which states count and the relaxation that follows a capture are VASP's. So are r²SCAN's own gap and band edges above, and the energy by which the perfect crystal traps a carrier, which therefore compares only roughly with the energies here.", "The level (+1/−1) takes more than one electron at once (negative U), and there the charge 0 lies 0.21 eV higher.", "At a charge of +1, it has 4 O at 1.68 to 1.91 Å, where Te had 3 O at 1.86 Å, and lies 0.5 Å off the site, and 2 O atoms have moved 1.8 to 1.9 Å towards the defect's site. At a charge of −1, it has 4 O at 1.72 Å, where Te had 3 O at 1.86 Å, and lies 0.5 Å off the site, and one O atom has moved 2.9 Å towards the defect's site.", "At a charge of −1 the defect can capture a hole from the valence-band top, which frees 2.69 eV. The atoms then move, by 11.7 amu^½ Å in mass-weighted distance, and give 0.97 eV to phonons, so the emission peaks at 1.72 eV. Of that relaxation, 0.32 eV is the correction for the cell's size, mostly for the ions' polarisation beyond it. The motion and its forces are only those within the cell. By the forces that set off that motion, the phonons' mean energy is 45 meV, and so the Huang–Rhys factor is 22. That makes the band 0.49 eV wide at half its height in the cold, and 0.59 eV at 300 K. The two states' parabolas cross 0.76 eV up, which is the classical barrier to capture without light. Any error in HSE06's gap passes into these energies. This capture is at the level (0/−1), 2.69 eV above the valence-band top and 2.07 eV below the conduction-band bottom. That isn't among the levels above, since the state at a charge of 0 misses being stable by 0.21 eV where it comes nearest. In that state, with one unpaired electron and 43% of the atoms' spin on one Te, it has 4 O at 1.71 to 1.79 Å, where Te had 3 O at 1.86 Å, and lies 0.4 Å off the site, and 2 O atoms have moved 2.0 to 2.1 Å off their sites. Stiff modes rule the phonons' mean energy, and far softer ones the atoms' motion, so that Huang–Rhys factor can't be trusted. This isn't the light of a transition within V's own d or f shells, which wasn't calculated. The hole is taken from its band's edge, though by this method it first traps itself in this crystal, by 0.63 eV, which would lower the zero-phonon line by as much. In our tests in GaN, this method's emission peaks were 0.15 to 0.9 eV too low.", "At a charge of 0 at least one starting structure didn't settle, or rearranged the whole cell, and is left out. Where V has a partly filled d or f shell, its levels are less sure, since r²SCAN misplaces such a shell.", "O₂ is taken as no richer than at 1000 K and 1 bar, and all else is at 0 K. With the Fermi level less than 1.47 eV above the valence-band top, or less than 0.42 eV below the conduction-band bottom, its energy is below zero, so it would form until it had pushed the Fermi level back.", "Only the nearest neighbours are listed, so longer bonds may be left out. HSE06 often makes so wide a gap too narrow, by a few tenths of an eV or, in the widest, by over 2 eV, so levels may lie further from one edge or both than is given, and one just inside the true gap may be missed. The edges' error also passes into the formation energies of charged states, and of those with a shallow or localised carrier.", "Another form of this crystal is 3 meV per atom lower, so this one may be unstable to a distortion that this supercell can't hold."]}, "run_times": {"this_property": ["Our DFT code, r²SCAN single point (12 atoms, 4×4×4 k-mesh): 8 s on 4 vCPUs (AMD EPYC).", "Our DFT code, HSE06 single point with band energies (12 atoms, 3×3×3 k-mesh, bands at 3 k-points): 43 s on 16 vCPUs (AMD EPYC).", "Our DFT code, r²SCAN single point with band energies (12 atoms, 81 k-points, bands at 4 k-points): 9 s on 4 vCPUs (AMD EPYC).", "Our DFT code, r²SCAN DFPT Γ-point phonons, permittivity and Born charges with their ground state (12 atoms, 4×4×4 k-mesh, further k-points of its own for the field's response): 24 s on 16 vCPUs (AMD EPYC).", "pydefect, finite-size charge corrections, 12 runs: 1 to 3 s each on 4 vCPUs (AMD EPYC), summing to 29 s.", "Our DFT code, r²SCAN single point, 4 runs (72 atoms, 1 k-point): from 47 s (charged cell) to 2.1 min (spin-polarised) on 4 vCPUs (Intel Xeon), summing to 5.0 min.", "Its runs, timed or not, include those on the perfect crystal, and any on an element, but not those behind its hull of competing phases."]}}